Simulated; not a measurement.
{"formula": "LaFeO2(O2)", "space_group": "P-1", "property": "band gap", "method": {"name": "HSE06, without phonons or spin–orbit coupling", "program": "dft", "known_error": "In our tests on 44 magnetic insulators of 3d metals, HSE06 missed the measured gap, mostly an edge of absorption, by 0.7 eV on average, and was usually too wide."}, "notes": ["Whether the gap is direct is judged in the zone of the magnetic cell, which is twice as large as the crystal's primitive cell and folds its bands.", "Excitations within a partly filled d shell can absorb light far below this gap.", "The remaining notes are on the crystal's structure and ground state.", "r²SCAN+U can choose the wrong magnetic order, or give one to a crystal that really has none."], "caution": "The crystal's structure or ground state is in some doubt; see the notes after the results.", "values": {"band_gap_eV": 3.44, "gap_type": "indirect", "least_direct_gap_eV": 3.65, "sizes_of_the_largest_moments_within_atomic_spheres_μB": {"Fe": 2.49}}, "structure": {"cell": {"a": 3.875, "b": 4.012, "c": 5.809, "alpha": 73.46, "beta": 76.09, "gamma": 65.32}, "sites": [["La", "1a", 0, 0, 0], ["Fe", "1h", 0.5, 0.5, 0.5], ["O", "2i", 0.0115, 0.1627, 0.5276], ["O", "2i", 0.3793, 0.3915, 0.8301]], "relaxed_in": "r²SCAN+U (U = 2.5 eV on Fe)", "starting_structure": "a calculated one from the Alexandria database"}, "ground_state": {"method": "r²SCAN+U", "program": "dft", "energy_above_hull_meV_per_atom": 234, "band_gap_eV": 2.0, "magnetic_order": "antiferromagnetic"}, "notes_on_the_results": {"notes": ["The remaining notes are on the crystal's structure and ground state.", "Started from a learned potential's guess instead, DFT relaxes the crystal into another form, with space group C2/m and 12.84 Å³ per atom, which is 32 meV per atom lower, and which the energy above the hull doesn't count."]}, "run_times": {"this_property": ["HSE06 single point with band energies (12 atoms, 50 k-points, bands at 8 k-points, spin-polarised): 36 s on 16 vCPUs (AMD EPYC)."]}}